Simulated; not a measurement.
{"material": "amorphous SiO₂/largely crystalline HfO₂ with an oxide layer of 75% Nb and 25% Be", "family": "dipole layers between amorphous silica and largely crystalline hafnia", "design": {"dopant": "Nb", "codopant": "Be", "share": 25}, "added_cations_1e14_per_cm2": {"Be": 1.81, "Nb": 5.44}, "method": "Learned potentials made this structure. NEP89 quenched the two films, and PET-MAD relaxed them, and then, with every mass set to 25 u, melted the middle of the stack at 5000 K, held it at 3200 K for 4.5 ps, cooled it to 1400 K in 9 ps and then to 100 K, and relaxed it. r²SCAN at 500 eV (PAW, Γ point, dipole correction) then relaxed it for up to 12 steps, towards 0.12 eV/Å. Atoms tagged 0 stayed where the potentials put them, and those tagged 2 moved as one body. The undoped stacks' and crystalline oxides' values were calculated beforehand in the DFT code, with the same PAW files. A threshold shift is the vacuum step of a blank, which is the same stack with a layer of HfO₂, less this stack's.", "check_against_measurements": "This method missed its check: for six elements, differences between mean shifts were 0.32 V off, where 0.25 was allowed and predicting no change gives 0.44. That supports a large change's direction, and not its size. The other quantities are unchecked. No measured shift was compared for Be. No measured shift was compared for Nb.", "limits": "There is no silicon channel, gate metal or fixed charge, and the layer was put at the interface by hand. The potentials have no explicit long-range electrostatics. PET-MAD's energies favour large dipoles more than r²SCAN's do, so it probably exaggerates differences between layers. The slab's free faces can set its gap. The melt's height is fixed by an assumed volume for each oxide, which the added thickness mostly repeats.", "note": "This is one small glass. Its step scatters from glass to glass by 0.6 to 1.2 V, depending on the layer, so only the mean of many is a prediction. A state's shares are as the DFT code divides it among the atoms, and another division would give other shares.", "zero_of_the_shifts": "The blank only adds HfO₂ to HfO₂, which should shift nothing, yet its vacuum step lies 0.26 ± 0.05 V from that of the stack with no layer, for an unknown cause. So the zero of these shifts is unsure by about that much, and those from the blank were mostly more negative than the measured ones. This layer's mean shift is negative from the blank and positive from the stack with no layer, so the calculation doesn't show which way it moves a threshold.", "threshold_shift_of_all_cells_V": {"mean": -0.161, "standard_error": 0.064, "cells": 128, "mean_from_the_stack_with_no_layer": 0.104}, "r2SCAN": {"vacuum_step_hafnia_less_silica_eV": -1.243, "slab_gap_eV": 3.119, "highest_filled_state_shares": {"Si": 0.0, "O": 0.95, "Hf": 0.05, "Nb": 0.0, "Be": 0.0}, "lowest_empty_state_shares": {"Si": 0.0, "O": 0.33, "Hf": 0.04, "Nb": 0.62, "Be": 0.0}, "threshold_shift_V": -1.061, "largest_force_left_eV_per_angstrom": 0.097, "dopants": {"Be": {"effective_coordination_number": 3.45, "oxygen_bond_angstrom": 1.598, "share_of_its_oxygens_on_Si": 0.14, "share_of_its_oxygens_on_Hf": 0.57}, "Nb": {"effective_coordination_number": 4.61, "oxygen_bond_angstrom": 1.919, "share_of_its_oxygens_on_Si": 0.31, "share_of_its_oxygens_on_Hf": 0.54}}, "Si_O_Si_bridges": 43, "oxygens_on_one_Si": 10, "O_O_bonds": 0}, "structure_from_the_learned_potentials": {"cell_angstrom": [10.5, 10.5, 29.0], "elements": "Si O Si Si Si O O Si O O Si O O O O O Si O Si O O O O Si O Si Si O O O O Si O O O Si Si Si O O O Si Si Si Si O Si O O O O O O Si O O Si O O O O O O O O O Si O O Si O O Hf Hf O O O O Hf O Hf O O O O O O O Hf O O O O Hf Hf O O O Hf Hf O O Hf Hf O O O Hf O O O O O O O Hf Hf O Hf O O O O O O O O Hf O Hf O Hf Hf O O Hf O Hf O Hf O Hf Hf O O O O O Nb Nb Nb Nb O O O O O O O O O O Be Nb O Nb Be O O", "tags": "0001010000011000011101010110001101000011101101101010110000110100111010112122212111221112112122221221222122112211222122111122111212112112212211111111111111111111111111111", "positions_angstrom": [[4.517, 4.554, 6.048], [3.075, 4.313, 6.742], [4.161, 9.939, 6.065], [6.624, 8.868, 11.665], [8.043, 7.101, 6.131], [4.121, 0.91, 10.13], [4.951, 3.144, 5.392], [3.866, 0.668, 8.546], [1.1, 3.578, 8.408], [8.564, 9.489, 8.497], [5.426, 1.963, 6.409], [9.58, 9.705, 11.045], [9.494, 1.263, 12.539], [9.339, 2.092, 8.136], [1.422, 2.11, 6.301], [8.844, 5.83, 5.534], [1.598, 0.598, 6.882], [3.265, 1.09, 12.625], [3.574, 1.963, 11.264], [7.621, 8.256, 10.54], [9.036, 8.365, 6.193], [6.081, 5.544, 11.633], [6.899, 2.22, 6.974], [7.79, 8.404, 14.324], [2.257, 0.732, 8.36], [5.081, 6.614, 10.902], [9.003, 8.736, 9.898], [7.51, 6.721, 7.629], [4.508, 1.939, 7.763], [8.569, 0.456, 6.24], [1.148, 7.412, 12.045], [0.177, 6.56, 11.063], [5.689, 4.797, 7.155], [0.998, 3.73, 12.774], [2.621, 10.382, 5.846], [6.006, 6.187, 7.927], [9.541, 4.578, 6.25], [8.461, 1.982, 6.755], [6.771, 10.461, 11.989], [5.399, 6.14, 9.402], [10.054, 7.467, 9.849], [9.264, 9.726, 7.029], [1.027, 3.768, 11.142], [9.058, 5.924, 13.516], [1.624, 3.633, 6.855], [3.122, 8.944, 12.581], [2.273, 10.31, 12.483], [5.227, 0.574, 5.594], [5.259, 8.221, 11.081], [0.638, 4.596, 5.991], [1.085, 5.314, 10.59], [5.017, 7.252, 7.207], [1.386, 0.256, 11.146], [2.691, 7.372, 12.55], [9.304, 4.631, 7.884], [4.519, 5.859, 5.057], [5.155, 7.275, 5.58], [0.322, 10.137, 7.074], [8.15, 9.95, 14.195], [9.437, 5.972, 11.957], [6.736, 7.377, 5.196], [9.108, 7.424, 14.162], [4.384, 8.617, 5.159], [4.37, 9.854, 7.705], [7.588, 5.279, 13.838], [10.123, 3.286, 10.386], [10.479, 0.109, 12.008], [8.979, 3.137, 5.733], [3.58, 6.446, 11.531], [10.008, 3.449, 8.769], [2.349, 2.9, 10.763], [7.585, 2.926, 12.242], [3.718, 2.932, 22.423], [9.986, 5.792, 16.632], [8.961, 1.521, 21.937], [3.72, 1.56, 23.897], [1.97, 4.05, 22.12], [0.877, 7.1, 15.839], [0.219, 2.936, 22.418], [4.588, 10.489, 18.747], [5.53, 1.478, 19.818], [3.389, 9.101, 16.101], [5.466, 1.522, 21.937], [3.716, 6.82, 23.868], [0.486, 4.171, 16.549], [7.266, 0.326, 19.52], [7.501, 5.632, 19.585], [1.973, 9.307, 22.109], [5.573, 6.78, 19.729], [5.717, 7.864, 18.109], [7.218, 4.381, 23.941], [10.276, 6.067, 18.565], [3.715, 4.378, 23.943], [0.221, 8.19, 22.389], [5.466, 5.528, 23.506], [8.966, 4.047, 22.126], [1.64, 8.331, 17.966], [3.724, 9.616, 23.927], [8.971, 0.266, 23.514], [8.98, 7.048, 19.761], [5.466, 4.048, 22.131], [0.22, 4.38, 23.936], [7.221, 8.187, 22.393], [3.953, 4.43, 17.188], [0.217, 6.82, 23.861], [5.464, 6.775, 21.915], [2.895, 6.741, 14.046], [7.08, 4.101, 18.323], [5.475, 9.305, 22.112], [1.97, 6.78, 21.91], [2.756, 6.134, 17.69], [2.827, 4.248, 15.173], [7.215, 1.562, 23.898], [0.222, 9.618, 23.927], [0.22, 1.561, 23.888], [7.06, 9.288, 18.175], [3.722, 8.188, 22.39], [7.215, 6.82, 23.869], [6.375, 1.854, 16.085], [7.978, 5.417, 16.796], [7.141, 2.855, 20.277], [6.665, 0.032, 16.724], [8.962, 6.776, 21.911], [7.225, 9.617, 23.932], [10.001, 10.485, 16.476], [3.825, 2.575, 20.323], [4.306, 1.394, 16.087], [1.97, 5.528, 23.499], [8.516, 2.742, 18.055], [7.215, 2.934, 22.424], [10.125, 0.176, 19.36], [6.43, 5.845, 15.438], [8.968, 5.528, 23.502], [0.261, 7.941, 20.297], [7.204, 8.101, 20.227], [5.473, 0.266, 23.516], [1.974, 1.524, 21.935], [8.891, 1.748, 19.743], [8.97, 9.305, 22.11], [1.974, 0.266, 23.513], [0.868, 10.111, 13.341], [2.018, 3.095, 19.63], [1.913, 6.898, 19.602], [5.119, 5.057, 18.733], [6.097, 2.06, 14.047], [5.933, 4.044, 16.388], [8.315, 1.783, 15.138], [2.755, 3.056, 17.824], [1.017, 3.681, 14.747], [2.639, 7.354, 16.24], [3.552, 0.159, 17.195], [0.203, 9.7, 17.946], [8.965, 8.478, 18.152], [1.832, 0.469, 17.777], [5.761, 2.451, 18.101], [0.534, 1.975, 15.033], [0.105, 2.773, 20.241], [6.82, 8.057, 13.06], [3.721, 7.611, 20.177], [5.121, 4.872, 14.008], [4.763, 3.006, 11.666], [10.063, 5.092, 14.483], [9.737, 1.209, 15.528], [6.072, 3.939, 12.61], [2.079, 4.972, 19.786], [7.693, 1.186, 13.263], [3.744, 5.433, 14.511], [7.024, 7.791, 15.613], [4.379, 6.204, 15.905]]}, "structure_after_r2SCAN": {"cell_angstrom": [10.5, 10.5, 29.0], "elements": "Si O Si Si Si O O Si O O Si O O O O O Si O Si O O O O Si O Si Si O O O O Si O O O Si Si Si O O O Si Si Si Si O Si O O O O O O Si O O Si O O O O O O O O O Si O O Si O O Hf Hf O O O O Hf O Hf O O O O O O O Hf O O O O Hf Hf O O O Hf Hf O O Hf Hf O O O Hf O O O O O O O Hf Hf O Hf O O O O O O O O Hf O Hf O Hf Hf O O Hf O Hf O Hf O Hf Hf O O O O O Nb Nb Nb Nb O O O O O O O O O O Be Nb O Nb Be O O", "tags": "0001010000011000011101010110001101000011101101101010110000110100111010112122212111221112112122221221222122112211222122111122111212112112212211111111111111111111111111111", "positions_angstrom": [[4.517, 4.554, 6.048], [3.075, 4.313, 6.742], [4.161, 9.939, 6.065], [6.526, 8.944, 11.599], [8.043, 7.101, 6.131], [4.096, 0.94, 10.129], [4.951, 3.144, 5.392], [3.866, 0.668, 8.546], [1.1, 3.578, 8.408], [8.564, 9.489, 8.497], [5.426, 1.963, 6.409], [9.546, 9.698, 11.064], [9.412, 1.304, 12.495], [9.339, 2.092, 8.136], [1.422, 2.11, 6.301], [8.844, 5.83, 5.534], [1.598, 0.598, 6.882], [3.226, 1.142, 12.599], [3.544, 2.014, 11.242], [7.571, 8.294, 10.54], [9.036, 8.365, 6.193], [6.003, 5.642, 11.63], [6.899, 2.22, 6.974], [7.644, 8.485, 14.257], [2.257, 0.732, 8.36], [5.01, 6.685, 10.855], [8.964, 8.747, 9.906], [7.51, 6.721, 7.629], [4.508, 1.939, 7.763], [8.569, 0.456, 6.24], [1.067, 7.456, 12.02], [0.109, 6.582, 11.05], [5.689, 4.797, 7.155], [0.938, 3.783, 12.774], [2.621, 10.382, 5.846], [6.006, 6.187, 7.927], [9.541, 4.578, 6.25], [8.461, 1.982, 6.755], [6.696, 10.541, 11.901], [5.364, 6.143, 9.385], [9.996, 7.474, 9.827], [9.264, 9.726, 7.029], [0.984, 3.806, 11.149], [8.948, 5.993, 13.478], [1.624, 3.633, 6.855], [3.052, 9.005, 12.528], [2.215, 10.379, 12.446], [5.227, 0.574, 5.594], [5.182, 8.303, 10.958], [0.638, 4.596, 5.991], [1.033, 5.346, 10.582], [5.017, 7.252, 7.207], [1.316, 0.331, 11.12], [2.612, 7.436, 12.512], [9.304, 4.631, 7.884], [4.519, 5.859, 5.057], [5.155, 7.275, 5.58], [0.322, 10.137, 7.074], [8.018, 10.03, 14.142], [9.355, 6.0, 11.925], [6.736, 7.377, 5.196], [8.964, 7.511, 14.075], [4.384, 8.617, 5.159], [4.37, 9.854, 7.705], [7.483, 5.344, 13.814], [10.099, 3.301, 10.384], [10.418, 0.156, 11.994], [8.979, 3.137, 5.733], [3.512, 6.526, 11.491], [10.008, 3.449, 8.769], [2.311, 2.949, 10.766], [7.536, 3.031, 12.225], [3.582, 3.035, 22.361], [9.852, 5.878, 16.605], [8.825, 1.624, 21.875], [3.584, 1.663, 23.835], [1.834, 4.153, 22.058], [0.736, 7.183, 15.808], [0.083, 3.039, 22.356], [4.405, 10.622, 18.702], [5.378, 1.586, 19.759], [3.298, 9.142, 16.062], [5.33, 1.625, 21.875], [3.58, 6.923, 23.806], [0.333, 4.241, 16.533], [7.116, 0.433, 19.475], [7.36, 5.74, 19.548], [1.837, 9.41, 22.047], [5.437, 6.884, 19.666], [5.572, 7.98, 18.058], [7.082, 4.484, 23.879], [10.138, 6.152, 18.527], [3.579, 4.481, 23.881], [0.085, 8.293, 22.327], [5.33, 5.631, 23.444], [8.831, 4.15, 22.064], [1.511, 8.412, 17.912], [3.588, 9.719, 23.865], [8.835, 0.369, 23.452], [8.842, 7.151, 19.709], [5.33, 4.151, 22.069], [0.084, 4.483, 23.874], [7.085, 8.29, 22.331], [3.833, 4.476, 17.149], [0.081, 6.923, 23.799], [5.328, 6.878, 21.853], [2.79, 6.807, 14.011], [6.942, 4.202, 18.296], [5.339, 9.408, 22.05], [1.834, 6.883, 21.848], [2.631, 6.204, 17.635], [2.706, 4.339, 15.171], [7.079, 1.665, 23.836], [0.086, 9.721, 23.865], [0.084, 1.664, 23.826], [6.93, 9.385, 18.14], [3.586, 8.291, 22.328], [7.079, 6.923, 23.807], [6.261, 1.961, 16.033], [7.844, 5.534, 16.774], [7.004, 2.967, 20.214], [6.529, 0.148, 16.701], [8.826, 6.88, 21.849], [7.089, 9.72, 23.87], [9.855, 10.541, 16.389], [3.698, 2.706, 20.272], [4.188, 1.495, 16.02], [1.834, 5.631, 23.437], [8.338, 2.803, 17.969], [7.08, 3.037, 22.362], [9.987, 0.281, 19.252], [6.302, 5.925, 15.398], [8.832, 5.631, 23.44], [0.122, 8.046, 20.236], [7.07, 8.214, 20.162], [5.337, 0.369, 23.454], [1.838, 1.627, 21.873], [8.748, 1.837, 19.675], [8.834, 9.408, 22.048], [1.838, 0.369, 23.451], [0.823, 10.186, 13.324], [1.875, 3.19, 19.595], [1.78, 6.993, 19.55], [4.997, 5.166, 18.662], [6.005, 2.141, 13.973], [5.839, 4.114, 16.325], [8.2, 1.859, 15.076], [2.609, 3.127, 17.791], [0.895, 3.759, 14.746], [2.514, 7.417, 16.186], [3.425, 0.245, 17.11], [0.071, 9.776, 17.857], [8.825, 8.56, 18.086], [1.685, 0.535, 17.621], [5.587, 2.572, 18.054], [0.402, 2.054, 14.999], [-0.052, 2.875, 20.176], [6.646, 8.153, 13.013], [3.586, 7.702, 20.116], [5.002, 4.933, 13.964], [4.731, 3.068, 11.611], [9.961, 5.18, 14.449], [9.609, 1.285, 15.477], [6.008, 4.021, 12.583], [1.933, 5.066, 19.715], [7.599, 1.255, 13.204], [3.638, 5.501, 14.498], [6.893, 7.875, 15.551], [4.27, 6.264, 15.868]]}, "run_times": ["melt and quench of 2 cells with the learned potential PET-MAD, 64 runs (169 atoms): 3,645 to 6,798 s each on 4 vCPUs (AMD EPYC).", "r²SCAN relaxation, 128 runs (169 atoms): 113 to 1,267 s each on 16 vCPUs (AMD EPYC, Intel Xeon).", "HSE06 single point, 4 runs (169 atoms): 490 to 841 s each on 16 vCPUs (AMD EPYC, Intel Xeon)."]}